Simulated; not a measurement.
{"formula": "RbFeCl3", "space_group": "C2/c", "property": "refractive index and optical absorption", "method": {"name": "r²SCAN+U by independent particles, moved to HSE06's gap, without excitons, local fields, phonons or spin–orbit coupling", "program": "dft", "known_error": "We have no test on magnets, and in our tests on 54 other crystals with direct gaps over 1.2 eV, it missed the refractive index measured below the gap by 3% on average."}, "notes": ["In a magnet one shift for all transitions is crude, and those within an ion's own shell, which colour many such crystals, are missing.", "The onsets share the error of HSE06's gap. In our tests on 44 magnetic insulators of 3d metals, HSE06 missed the measured gap, mostly an edge of absorption, by 0.7 eV on average, and was usually too wide.", "The remaining notes are on the crystal's structure and ground state.", "In our tests on five chlorides and bromides, the gap in r²SCAN with a U was up to 1.5 eV too narrow.", "r²SCAN+U can choose the wrong magnetic order, or give one to a crystal that really has none.", "With a U, an order of the d orbitals can distort a crystal far more than it really does."], "values": {"refractive_index_at_long_wavelengths": 1.73, "electronic_permittivity": 2.99, "refractive_index_at_589_nm": 1.76, "refractive_index_at_589_nm_by_polarisation": {"nearly perpendicular to the ac plane": 1.74, "at 18° from a": 1.75, "at 15° from c": 1.79}, "birefringence_at_long_wavelengths": 0.041, "birefringence_at_589_nm": 0.048, "abbe_number": 36, "onset_of_direct_absorption_at_1_per_μm_eV": 3.64, "onset_above_band_gap_eV": 0.02, "onset_of_direct_absorption_at_10_per_μm_eV": 5.3, "direct_absorption_at_589_nm_per_μm": 0, "efficiency_of_an_ideal_solar_cell_0.5_μm_thick_by_direct_absorption_percent": 0.2}, "structure": {"cell": {"a": 7.06, "b": 12.34, "c": 6.044, "beta": 92.22}, "sites": [["Rb", "4e", 0, 0.3307, 0.25], ["Fe", "4a", 0, 0, 0], ["Cl", "4e", 0, 0.838, 0.25], ["Cl", "8f", 0.2425, 0.0796, 0.2731]], "relaxed_in": "r²SCAN+U (U = 2.5 eV on Fe)", "starting_structure": "a calculated one from the Materials Cloud three-dimensional crystals database, as copied in the data set Massive Atomic Diversity"}, "ground_state": {"method": "r²SCAN+U", "program": "dft", "energy_above_hull_meV_per_atom": 0, "magnetic_order": "antiferromagnetic"}, "notes_on_the_results": {"notes": ["Every transition is moved up by 0.60 eV, which makes the least direct gap 3.64 eV, as in HSE06. The band gap in HSE06 is 3.62 eV, and without phonons nothing is absorbed between the two.", "The transition across r²SCAN+U's least direct gap is weak: its Kane energy 2|p|²/m is 0.02 eV, as a mean over polarisations. No transition at that point up to 3.0 eV higher has a mean Kane energy of 1 eV.", "Some polarisation reaches 1 per μm at 3.64 eV, and each has done so by 4.25 eV. But they don't all reach it at once until 4.62 eV.", "Up to 11 eV, the mean ε₂, smoothed, has peaks of 1.4 at 5.9 eV, 3.4 at 8.7 eV and 4.3 at 10.0 eV.", "The remaining notes are on the crystal's structure and ground state.", "The crystal's relaxation began in space group P6_3/mmc with 10 atoms in the primitive cell, and didn't keep that symmetry."]}, "run_times": {"this_property": ["HSE06 single point with band energies (20 atoms, 12 k-points, bands at 6 k-points, spin-polarised): 5.8 min on 16 vCPUs (Intel Xeon).", "r²SCAN+U single point with independent-particle optics, 2 runs (20 atoms, 96 k-points, spin-polarised): 3.1 min (1 k-point for the optics, 62 empty bands) and 50 min (115 empty bands) on 16 vCPUs (AMD EPYC).", "Together these used 16 vCPU-hours."]}}